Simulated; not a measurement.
{"formula": "Y2Ru2In", "space_group": "Immm", "property": "surface energy and work function", "of": {"face": "(0 1 1)", "termination": "half a plane of In, with YRu at 1.39 Å beneath it as cut"}, "method": {"name": "r²SCAN on a slab", "program": "dft", "known_error": "In our r²SCAN tests, work functions were 0.2 eV too low on average and up to 0.7 (37 faces of 16 crystals), and five elements' mean surface energies within 21% of measurement; compounds' are untested."}, "notes": ["The surface stress is rough: in our test on one face of a metal, it went from 0.8 to 1.9 N/m with the mesh and the thickness.", "The cut leaves half of one plane on each side, and a face that ends in a whole plane can have very different values.", "The cut breaks 17.8 Y–In (3.29 to 3.38 Å), 8.9 Ru–In (2.78 Å), 8.9 Y–Ru (2.96 Å) and 8.9 Y–Y (3.71 Å) bonds per nm², for the two new faces together.", "The slab is bare and stoichiometric. A learned potential (PET-OMat) chose its cut and starting positions, from which r²SCAN relaxed it. A reconstruction may have been missed, and no other thickness was tried."], "values": {"surface_energy_J_per_m2": 1.42, "work_function_eV": 3.78, "tensile_surface_stress_averaged_over_directions_N_per_m": 1.2, "outer_atoms_move_out_from_slab_middle_A": {"In": -0.05}}, "structure": {"cell": {"a": 4.43, "b": 5.788, "c": 8.357}, "sites": [["Y", "4i", 0, 0, 0.2919], ["Ru", "4g", 0, 0.2909, 0], ["In", "2b", 0, 0.5, 0.5]], "relaxed_in": "r²SCAN", "starting_structure": "a calculated one from the Open Quantum Materials Database", "slab": {"atoms": 30, "thickness_A": 14.3, "surface_cell": {"a": 4.43, "b": 10.17, "gamma": 90.0}}}, "ground_state": {"method": "r²SCAN", "program": "dft", "energy_above_hull_meV_per_atom": 25, "magnetic_order": "none"}, "notes_on_the_results": {"notes": ["Another cut of this face gives 1.45 J/m², as the mean of its two sides."]}, "run_times": {"this_property": ["The learned potential PET-OMat, first guess at the structure, which DFT may not use (5 atoms): 9 s on 4 vCPUs (AMD EPYC).", "The learned potential PET-OMat, screening and relaxations of candidate slabs, 3 runs (at most 112 atoms): from 23 s (1 face) to 2.3 min (12 faces) on 16 vCPUs, summing to 3.3 min.", "r²SCAN relaxation in a fixed cell, 5 runs (cell with vacuum, 5 steps): from 28 s (20 atoms, 63 k-points) to 3.1 min (40 atoms, 28 k-points) on 16 vCPUs (Intel Xeon), summing to 6.3 min.", "r²SCAN single point, 8 runs: from 27 s (5 atoms, 2,366 k-points) to 1.9 min (40 atoms, 60 k-points, cell with vacuum) on 16 vCPUs (Intel Xeon), summing to 8.5 min.", "r²SCAN single point, 2 runs (5 atoms): 86 s (1,700 k-points) and 3.1 min (2,080 k-points) on 4 vCPUs (Intel Xeon).", "Together these used 5.1 vCPU-hours.", "These runs were for 5 cuts of its faces together."]}}